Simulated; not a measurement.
{"formula": "Ca3Ni6Si2", "space_group": "Im-3m", "property": "plasma frequency and Fermi velocity", "method": {"name": "r²SCAN", "program": "The DFT code and BoltzTraP2 26.3.1", "known_error": "In our tests on 28 metals, its plasma frequencies missed the measured ones by 13% in the median and were mostly too high, most of all in the magnets Fe and FeSn, at 1.7 and 2.6 times the measured."}, "notes": ["BoltzTraP2 interpolated the bands from 231 irreducible k-points. The sums over the Fermi surface are at 300 K, without spin–orbit coupling. The plasma frequency is Drude's, unscreened. All electrons are taken to have one mean free path λ, which isn't calculated. Correlations that make electrons heavier are left out.", "These are the figures of the magnetic order that is given, and can change much with that order."], "values": {"plasma_frequency_eV": 2.51, "rms_fermi_velocity_1e5_m_per_s": 2.86, "resistivity_times_mean_free_path_1e-16_ohm_m2": 24.2}, "structure": {"cell": {"a": 8.764}, "sites": [["Ca", "12e", 0.2929, 0, 0], ["Ni", "24h", 0, 0.323, 0.323], ["Si", "8c", 0.25, 0.25, 0.25]], "relaxed_in": "r²SCAN", "starting_structure": "a calculated one from the Alexandria database"}, "ground_state": {"method": "r²SCAN", "program": "dft", "energy_above_hull_meV_per_atom": 36, "magnetic_order": "antiferromagnetic"}, "notes_on_the_results": {"notes": ["On their own k-mesh, these sums have 0.45 states per eV and atom at the Fermi level.", "The remaining notes are on the crystal's structure and ground state.", "Each spin is spread over several atoms or lies between them. The spin density's absolute value adds up to 0.46 μB per formula unit, and the moments within atomic spheres, without their signs, to 0.11. The state that counts as parallel spins has a net moment of 0.46 μB per formula unit. DFT often gives a metal weak moments that the real one lacks, so this one's may not be real."]}, "run_times": {"this_property": ["r²SCAN single point with band energies (44 atoms, 128 k-points, bands at 10 k-points, spin-polarised): 6.7 min on 4 vCPUs (Intel Xeon).", "r²SCAN single point with band energies, 14 runs (44 atoms, 128 k-points, spin-polarised): from 2.1 min (bands at 28 k-points) to 8.3 min (bands at 108 k-points) on 16 vCPUs (Intel Xeon), summing to 62 min.", "BoltzTraP2, band interpolation and Boltzmann transport, 4 runs (44 atoms, 28 bands): from 4 s (10 irreducible k-points) to 11 s (110 irreducible k-points) on 4 vCPUs, summing to 30 s.", "Together these used 17 vCPU-hours."]}}